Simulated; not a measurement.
{"formula": "NaCuMnSe2", "space_group": "P3m1", "property": "effective masses", "method": {"name": "r²SCAN without spin–orbit coupling or phonons, as the bare bands' conductivity masses, averaged over each edge's carriers at 300 K", "program": "The DFT code and BoltzTraP2 26.3.1", "known_error": "We have no test on magnets, whose masses depend strongly on the functional."}, "notes": ["A carrier's mass is the harmonic mean over directions.", "The distance to the next band is the least at one k-point, among the states within 0.1 eV of the edge.", "The masses are averaged over magnetic domains.", "The moments are held in their order, which a real crystal may have lost at 300 K. Another order, even of nearly the same energy, can halve or double a heavy mass.", "The magnetic cell is 4 times as large as the crystal's primitive cell. That folds the bands, so the next band can be the same one, brought from another wavevector.", "The remaining notes are on the crystal's structure and ground state.", "r²SCAN can choose the wrong magnetic order, or give one to a crystal that really has none."], "caution": "The crystal's structure or ground state is in some doubt; see the notes after the results.", "structure": {"cell": {"a": 4.091, "c": 7.163}, "sites": [["Na", "1a", 0, 0, 0], ["Cu", "1b", "1/3", "2/3", 0.3532], ["Mn", "1c", "2/3", "1/3", 0.59], ["Se", "1b", "1/3", "2/3", 0.7217], ["Se", "1c", "2/3", "1/3", 0.2446]], "relaxed_in": "r²SCAN", "starting_structure": "a calculated one from the Materials Project"}, "values": {"electron_mass_mₑ": 0.24, "electron_masses_by_direction_mₑ": {"in the ab plane": 0.21, "along c": 0.32}, "electron_density_of_states_mass_mₑ": 0.23, "effective_density_of_conduction_states_at_300_K_per_cm3": 2.8e+18, "distance_to_the_next_conduction_band_of_its_spin_eV": 0.11, "hole_mass_mₑ": 0.91, "hole_masses_by_direction_mₑ": {"in the ab plane": 0.62, "along c": 20}, "hole_density_of_states_mass_mₑ": 2.2, "effective_density_of_valence_states_at_300_K_per_cm3": 8e+19, "distance_to_the_next_valence_band_of_its_spin_eV": 0.0}, "ground_state": {"method": "r²SCAN", "program": "dft", "energy_above_hull_meV_per_atom": 12, "magnetic_order": "antiferromagnetic"}, "notes_on_the_results": {"notes": ["The remaining notes are on the crystal's structure and ground state.", "The crystal lies 12 meV per atom above another structure of this formula, one from our own calculations in space group C2/m.", "A non-collinear magnetic order, of which none was calculated, is likely to be lower.", "Without a U, the gap in r²SCAN of a compound with moments on an open d shell can be several times too narrow."]}, "run_times": {"this_property": ["r²SCAN single point with band energies, 7 runs (20 atoms, 144 k-points, spin-polarised): from 40 s (bands at 1 k-point) to 3.7 min (bands at 320 k-points) on 16 vCPUs (AMD EPYC), summing to 16 min.", "BoltzTraP2, band interpolation and Boltzmann transport (20 atoms, 10 bands, 748 irreducible k-points): 23 s on 4 vCPUs (AMD EPYC).", "Together these used 4.3 vCPU-hours."]}}